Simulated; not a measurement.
{"material": "amorphous Mg₀.₈Hf₀.₂O₀.₈₇N₀.₂₂ on Ge", "family": "amorphous insulators on silicon, germanium and other cubic channels", "design": {"channel": "Ge", "host": "Mg", "guest": "Hf", "share": 0.2, "nitrogen": 0.2}, "what": "band alignment of amorphous Mg₀.₈Hf₀.₂O₀.₈₇N₀.₂₂ and Ge(001), as the mean of 10 stacks", "method": "A stack is periodic, with two abrupt interfaces on Ge(001), and has no native oxide, interlayer, hydrogen or fixed charge. The insulator has just enough extra anions to take the electrons of the faces' cut bonds. The insulator was melted and quenched between the faces by the learned potential PET-MAD, with every mass set to 25 u, under restraints that keep the channel whole, its back bonds free of anions, the anions apart and the film unpolarised. Then r²SCAN relaxed it for up to about eight steps at one k-point, with the channel's inner planes held, and lined up the two sides by the potentials at their atoms. The insulator's edges are medians over 6 cells of the glass alone, which PET-MAD quenched and r²SCAN relaxed. They are from PBE0 with 1/ε∞ of exact exchange, in one snapshot of PET-MAD's zero-point and 300 K vibrations. The channel's edges are HSE06's at r²SCAN's lattice, with the valence edge raised as spin–orbit coupling raises r²SCAN's. The code is our DFT code, but for the channel's lattice and spin–orbit shift and the glass's ε∞, which are VASP's. The optical permittivity is from r²SCAN in VASP.", "check_against_measurements": {"summary": "This method failed its check, against internal photoemission from one group on 12 channels and photoemission from seven groups on silicon. Between channels, a change in the insulator's conduction edge over the channel's valence edge was 0.68 eV off (root mean square), where 0.5 was allowed and predicting no change gives 0.70. A change of insulator was 0.69 eV off for electrons, against 0.64, and 0.87 for holes, against 0.92. Without silica, both were about twice as far off as predicting no change. Against internal photoemission, the conduction edges of insulators other than silica lay 0.5 eV too low on silicon, on average, and 0.5 eV too high on germanium. Barriers for holes were 0.7 eV too high on average, and Al₂O₃'s and HfO₂'s on silicon 0.9 to 2.3 eV too high. Nine of the alloy channels weren't compared, SiGe among them. The channel's gap, which the barrier for electrons subtracts, is unchecked, as are the density, the permittivity and the bonds.", "properties": {}}, "caveats": ["The potential feels no long-range field, and it sets where the ions near the interface end up, and so the interface's dipole. Melting eight pairs again in r²SCAN moved their mean barriers by up to 0.7 eV, and the standard errors leave that out.", "A stack has a gap if r²SCAN gives it over 0.3 eV at its one k-point. The others are averaged in, and the mean is unsound if they are the majority.", "By our own rule, a cell is partly crystallised if its cations' strongest Bragg peak is over half a perfect crystal's. Glassy ones have 0.15 to 0.4 of it, and some lie between.", "The hybrid's gaps of these glasses can miss those of real films by about 2 eV either way. Silica's is 9.9 eV against a measured 8.9 (Afanas'ev and Stesmans, 2000)."], "percent_of_stacks_with_a_gap": 50.0, "channel_gap_ev": 0.618, "values": {"electron_barrier_ev": 1.945, "hole_barrier_ev": 1.674, "insulator_gap_ev": 4.238, "density_g_cm3": 4.73, "optical_permittivity": 3.634}, "standard_errors_of_sampling": {"electron_barrier_ev": 0.127, "hole_barrier_ev": 0.134, "insulator_gap_ev": 0.073, "density_g_cm3": 0.052, "optical_permittivity": 0.029}, "standard_deviation_between_stacks_ev": 0.351, "with_the_glass_edges_from": {"r2scan": {"electron_barrier_ev": 1.504, "hole_barrier_ev": 0.655}, "hse06": {"electron_barrier_ev": 1.643, "hole_barrier_ev": 1.263}, "dielectric_dependent_pbe0_at_rest": {"electron_barrier_ev": 2.05, "hole_barrier_ev": 1.78}}, "partly_crystallised_but_counted_with_the_rest": {"stacks": "0 of 10", "cells_of_the_glass": "1 of 6"}, "definitions": "The barrier for holes is the channel's valence edge less the insulator's, and that for electrons is the insulator's conduction edge less the channel's. By our own rule, the glass's valence edge passes over one filled level for every 20 anions, which in oxides usually puts it 0.2 to 0.7 eV under the highest, and with nitrogen can put it further. Its conduction edge passes over up to as many empty levels that are spread over fewer than ten atoms.", "run_times": ["r²SCAN and HSE06 on the channel's crystal in our DFT code (8 atoms): 44 s on 16 vCPUs (Intel Xeon).", "melt, quench and vibrations of the glass with PET-MAD, 6 runs (125 atoms): 2,542 to 2,784 s each on 4 vCPUs (AMD EPYC).", "r²SCAN relaxation of the glass in our DFT code, 6 runs (125 atoms): 129 to 485 s each on 16 vCPUs (AMD EPYC).", "levels of the glass in our DFT code, once with HSE06 and twice with dielectric-dependent PBE0, 6 runs (125 atoms): 447 to 777 s each on 16 vCPUs (AMD EPYC, Intel Xeon).", "melt and quench of the insulator on the channel with PET-MAD, 10 runs (259 atoms): 1,091 to 1,619 s each on 16 vCPUs (AMD EPYC).", "r²SCAN relaxation of the stack in our DFT code, 10 runs (259 atoms): 233 to 690 s each on 16 vCPUs (AMD EPYC, Intel Xeon)."]}